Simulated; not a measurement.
{"formula": "Ba2YGaTe5", "space_group": "Cmc2_1", "property": "point defect", "of": {"defect": "La on Ba's site", "site": ["Ba", "4a", 0, 0.1268, 0.3612]}, "method": {"name": "HSE06 supercell at one k-point, with the atoms held where r²SCAN+rVV10 left them after a search in PBEsol, and corrected for its size", "program": "VASP 6.6.1, with our DFT code for the band gap and the permittivities, and pydefect 0.10.1 for the correction", "known_error": "Twenty donors' levels were 0.13 eV from measured ones on average, but the eight deeper than 0.1 eV were 0.3 off and the worst 1.2."}, "notes": ["Charges from +1 to −1 were calculated, in a supercell of 54 atoms whose images lie 12.1 Å apart. There, at one mean-value k-point, away from Γ, VASP relaxed eleven defect structures with PBEsol, and then, with r²SCAN+rVV10, the best at each charge that the defect held. A relaxation stops, often at its first step in the second functional, once it is predicted to gain under 4 meV more in the first or 8 meV in the second, and that gain is counted. One that runs out of steps may have up to 50 meV left. The size correction (after Kumagai and Oba) uses a static permittivity of 13.4 to 14.4 by axis. Of two sites it is on the one that is lowest at a charge of +1, by 0.01 eV in PBEsol. Its other charges were started only there, and on another site its levels may differ.", "Only the nearest neighbours are listed, so longer bonds may be left out.", "A shallow level's depth isn't the hybrid's own, since the model takes its mass and permittivity from the study in r²SCAN.", "The remaining notes are on the crystal's structure and ground state.", "Without spin–orbit coupling, a narrow gap in r²SCAN+rVV10 of a compound of Sb, Te, Hg or Tl can be too wide as well as too narrow.", "With spin–orbit coupling a gap in r²SCAN+rVV10 is usually too narrow, so it needn't be nearer the real one than the gap without."], "caution": "Some of these results are doubtful; see the notes after them.", "structure": {"cell": {"a": 4.467, "b": 20.16, "c": 14.149}, "sites": [["Ba", "4a", 0, 0.1215, 0], ["Ba", "4a", 0, 0.1268, 0.3612], ["Y", "4a", 0, 0.204, 0.6625], ["Ga", "4a", 0, 0.4405, 0.2609], ["Te", "4a", 0, 0.0439, 0.653], ["Te", "4a", 0, 0.2969, 0.0175], ["Te", "4a", 0, 0.3126, 0.3168], ["Te", "4a", 0, 0.3518, 0.6795], ["Te", "4a", 0, 0.4984, 0.9207]], "relaxed_in": "r²SCAN+rVV10", "starting_structure": "a measured one from the Crystallography Open Database"}, "values": {"host_band_gap_eV": 1.08, "stable_charges": [1, 0], "transition_levels": [{"charges": "+1/0", "above_valence_band_eV": 1.06, "below_conduction_band_eV": 0.02, "kind": "shallow donor"}]}, "ground_state": {"method": "r²SCAN+rVV10", "program": "our DFT code", "energy_above_hull_meV_per_atom": 0, "magnetic_order": "none"}, "notes_on_the_results": {"notes": ["VASP then ran HSE06 on two of the defect's structures and on the perfect cell, with the atoms held. Those are the states that were stable in r²SCAN or might become so, with any other spin that lay lowest in PBEsol but that neither of the two could hold, and the hybrid hasn't tested any other charge. The valence-band top is the perfect cell's highest level, moved by r²SCAN's step from its k-point to the true top, and the gap of 1.1 eV is HSE06's by our DFT code. These values leave out spin–orbit coupling, which narrows the ground state's gap by 0.23 eV.", "As the Fermi level rises through the gap, the defect's charge goes from +1 to 0. (+1/0) is shallow: no deeper state of its electron was found, and a hydrogen-like model with a calculated band mass of 0.23 free-electron masses binds it by roughly 0.016 eV. No negative state was found to be stable in the gap.", "Counting from the valence-band top, the study from r²SCAN+rVV10's energies, in the same gap, has (+1/0) shallow, about 0.016 eV from the conduction-band bottom by a hydrogen-like model.", "At a charge of +1, it has 7 Te at 3.27 to 3.72 Å, where Ba had 7 Te at 3.43 to 3.80 Å.", "In HSE06 some of the charge is in a band at a charge of 0, so that state is left out.", "Where La has a partly filled d or f shell, its levels are less sure, since its structures and spins come from semilocal functionals, and a hybrid too can misplace such a shell. At a charge of −1 the extra electrons spread widely from each of the search's usual starting structures that settled in PBEsol, whose conduction band lies too low. So four distorted starting structures were relaxed again at a k-point where that band lies 0.70 eV higher. None gave a settled structure with those electrons localised in the gap. A DX centre isn't ruled out.", "These further numbers aren't settled. A state at a charge of 0 isn't counted, since some of the charge is in a band. If it is counted, then by HSE06's own states, at +1 and 0, (+1/0) lies 0.05 eV inside the conduction band. The energy of so spread an electron depends on the cell. At its one k-point, the perfect crystal's lowest empty level lies 0.29 eV above the conduction-band bottom, and the electron gains up to 0.07 eV by exchange with itself."]}, "run_times": {"this_property": ["Our DFT code, r²SCAN single point (18 atoms, 20 k-points): 29 s on 4 vCPUs (AMD EPYC).", "Our DFT code, r²SCAN single point (18 atoms, 81 k-points): 22 s on 16 vCPUs (AMD EPYC).", "Our DFT code, r²SCAN single point with band energies, 2 runs (18 atoms, 40 k-points): 23 s (bands at 16 k-points) and 54 s (bands at 66 k-points) on 16 vCPUs (AMD EPYC).", "Our DFT code, r²SCAN single point with band energies (18 atoms, 40 k-points, bands at 4 k-points): 37 s on 4 vCPUs (AMD EPYC 9R45).", "Our DFT code, HSE06 single point with band energies (18 atoms, 24 k-points, bands at 1 k-point): 4.0 min on 32 vCPUs (AMD EPYC).", "Our DFT code, r²SCAN DFPT Γ-point phonons, permittivity and Born charges with their ground state (18 atoms, 81 k-points, further k-points of its own for the field's response): 16 s on one H100 GPU.", "pydefect, finite-size charge corrections, 11 runs: 1 to 4 s each on 4 vCPUs, summing to 24 s.", "Its runs, timed or not, include those on the perfect crystal, and the semilocal search for the defect's structures."]}}